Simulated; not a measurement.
{"formula": "Sr5Ca3Si4", "space_group": "Pm", "property": "relaxed structure and formation energy", "method": {"name": "r²SCAN", "program": "dft", "known_error": "On alloys and other crystals with few anions or none in our tests, it missed measured formation enthalpies by 0.05 eV per atom and volumes by 1.5% on average. Its competing phases and elements may have used one too. Put on one zero, their energies agreed within 0.13 meV per atom in nine of ten, but about one magnetic run in fifty ended in another state."}, "notes": ["A learned potential took the relaxation's first steps, and DFT finished it. No distortion of lower symmetry was looked for, except any that an order of spins or orbitals brings, so the crystal may be unstable against one.", "The hull is built from a list of measured and predicted phases of these elements, in the same method. Most of those were relaxed by a learned potential and then loosely by DFT, which in a few left the potential's cell as it was.", "A label such as Sr1 counts that element's sites, in the structure's order.", "The formation energy is relative to fcc Sr (ferromagnetic in r²SCAN, unlike the real metal; the moments lower it by about 8 meV per atom), fcc Ca and diamond Si.", "Our list of phases has no other structure of this formula, so none was compared.", "The relaxed crystal is itself among the listed phases, one from the Materials Project."], "caution": "Some of these results are doubtful; see the notes after them.", "values": {"formation_energy_eV_per_atom": -0.522, "energy_above_hull_meV_per_atom": 4, "cohesive_energy_eV_per_atom": 3.35, "band_gap_eV": 0.67, "gap_is_direct": true, "least_direct_gap_eV": 0.67, "density_g_per_cm3": 2.99, "volume_Å3_per_atom": 31.05, "magnetic_order": "none", "dimensions_of_bonding": 3, "is_polar": true, "nearest_neighbours_Å": {"Ca–Si": 3.01, "Sr–Si": 3.13}, "neighbours": {"Sr1": "5 Si (1 at 3.22, 2 at 3.50 and 2 at 3.56 Å), 5 Ca (2 at 3.66, 2 at 3.79 and 1 at 3.84 Å) and 5 Sr at 3.82 to 4.30 Å", "Sr2": "4 Si (2 at 3.13, 1 at 3.14 and 1 at 3.21 Å), 6 Sr at 3.69 to 3.87 Å and 2 Ca at 3.77 Å", "Sr3": "5 Si (1 at 3.28, 2 at 3.47 and 2 at 3.62 Å), 5 Ca (2 at 3.59, 1 at 3.73 and 2 at 3.78 Å) and 1 Sr at 3.87 Å [1 more Si at 4.27 Å]", "Sr4 and Sr5": "5 Si at 3.23 to 3.72 Å, 4 Ca at 3.62 to 3.86 Å and 5 Sr at 3.69 to 4.19 Å [more Si from 4.39 Å]", "Ca1": "4 Si (2 at 3.05, 1 at 3.06 and 1 at 3.11 Å), 6 Sr at 3.62 to 3.84 Å and 2 Ca at 3.70 Å", "Ca2": "4 Si (2 at 3.01, 1 at 3.06 and 1 at 3.08 Å), 6 Sr at 3.59 to 3.81 Å and 2 Ca at 3.70 Å", "Ca3": "4 Si (1 at 3.08, 2 at 3.10 and 1 at 3.14 Å) and 8 Sr at 3.66 to 3.86 Å", "Si1": "3 Ca (2 at 3.01 and 1 at 3.06 Å) and 6 Sr at 3.14 to 3.72 Å [1 more Sr at 4.27 Å]", "Si2": "3 Ca (2 at 3.10 and 1 at 3.11 Å) and 6 Sr at 3.21 to 3.66 Å", "Si3": "2 Ca at 3.06 and 3.14 Å and 7 Sr at 3.13 to 3.56 Å", "Si4": "4 Ca (2 at 3.05 and 2 at 3.08 Å) and 5 Sr (1 at 3.23, 2 at 3.50 and 2 at 3.62 Å)"}, "lowest_mixture_of_other_formulas": [{"formula": "SrCaSi", "space_group": "Pnma", "share_of_atoms": 0.75, "formation_energy_eV_per_atom": -0.547, "structure_is_from": "the Materials Project"}, {"formula": "Sr2Si", "space_group": "Pnma", "share_of_atoms": 0.25, "formation_energy_eV_per_atom": -0.463, "structure_is_from": "the Materials Project"}], "energy_above_that_mixture_meV_per_atom": 4}, "structure": {"cell": {"a": 8.112, "b": 4.983, "c": 9.218, "beta": 90.7}, "sites": [["Sr", "1a", 0, 0, 0], ["Sr", "1a", 0.1273, 0, 0.3999], ["Sr", "1a", 0.4943, 0, 0.1363], ["Sr", "1b", 0.4601, 0.5, 0.4981], ["Sr", "1b", 0.9493, 0.5, 0.649], ["Ca", "1a", 0.62, 0, 0.7482], ["Ca", "1b", 0.329, 0.5, 0.894], ["Ca", "1b", 0.8246, 0.5, 0.244], ["Si", "1a", 0.2434, 0, 0.7261], ["Si", "1a", 0.7327, 0, 0.4264], ["Si", "1b", 0.2084, 0.5, 0.2074], ["Si", "1b", 0.7077, 0.5, 0.9245]], "relaxed_in": "r²SCAN", "before_relaxation": {"source": "a calculated one from the Materials Project", "space_group": "Pm", "cell": {"a": 8.088, "b": 4.991, "c": 9.241, "beta": 90.46}, "sites": [["Sr", "1a", 0, 0, 0], ["Sr", "1a", 0.1286, 0, 0.3994], ["Sr", "1a", 0.4982, 0, 0.1405], ["Sr", "1b", 0.4597, 0.5, 0.5027], ["Sr", "1b", 0.9526, 0.5, 0.6496], ["Ca", "1a", 0.6229, 0, 0.7509], ["Ca", "1b", 0.3301, 0.5, 0.8967], ["Ca", "1b", 0.8266, 0.5, 0.2476], ["Si", "1a", 0.246, 0, 0.7267], ["Si", "1a", 0.7342, 0, 0.4289], ["Si", "1b", 0.2121, 0.5, 0.2092], ["Si", "1b", 0.7104, 0.5, 0.9274]]}}, "notes_on_the_results": {"notes": ["With a gap as narrow as this crystal's, r²SCAN can put the wrong valley lowest, as it does in Ge.", "No moments survive from a start with parallel spins.", "The band gap is direct, at Γ.", "At its size, the gap in r²SCAN is typically 20 to 40% too narrow, by our tests, and can be under half the real one."]}, "run_times": {"relaxation_and_ground_state": ["r²SCAN single point, 2 runs (12 atoms): 25 s (24 k-points, spin-polarised) and 27 s (96 k-points) on 4 vCPUs (AMD EPYC).", "r²SCAN relaxation (12 atoms, 54 k-points, 4 steps): 8 s on 16 vCPUs (AMD EPYC).", "r²SCAN single point with band energies (12 atoms, 60 k-points, bands at 117 k-points): 20 s on 16 vCPUs (AMD EPYC).", "r²SCAN single point with band energies (12 atoms, 60 k-points, bands at 5 k-points): 12 s on 4 vCPUs (AMD EPYC).", "Together these used 12 vCPU-minutes."]}}